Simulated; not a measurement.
{"formula": "CsPbDyI6", "space_group": "P312", "property": "relaxed structure and formation energy", "method": {"name": "r²SCAN+rVV10", "program": "Our DFT code, and our DFT code for spin–orbit coupling"}, "notes": ["A learned potential took the relaxation's first steps, and DFT finished it. No distortion of lower symmetry was looked for, except any that an order of spins or orbitals brings, so the crystal may be unstable against one.", "The values with spin–orbit coupling rest on a further run, with no atom moved. All the others leave it out. In our tests on four compounds of Pb, formation energies lay 0.12 eV per atom below measured enthalpies on average without the coupling, and 0.03 below with it.", "The hull is built from a list of measured and predicted phases of these elements, in the same method. Most of those were relaxed by a learned potential and then loosely by DFT, which in a few left the potential's cell as it was.", "Our list of phases has no other structure of this formula, so none was compared.", "Dy is calculated as trivalent, with its 4f electrons held in the core, so their moment and levels are left out. Its PAW file is pslibrary's, regenerated with an added f projector that was set by agreement with VASP.", "The gap in r²SCAN+rVV10 is usually too narrow, but the 4f levels that are left out, above all Pr's and Tb's, can really lie inside a wide gap, and make the real one narrower still.", "With spin–orbit coupling a gap in r²SCAN+rVV10 is usually too narrow, so it needn't be nearer the real one than the gap without."], "structure": {"cell": {"a": 8.137, "c": 7.827}, "sites": [["Cs", "1a", 0, 0, 0], ["Pb", "1d", "1/3", "2/3", 0.5], ["Dy", "1f", "2/3", "1/3", 0.5], ["I", "6l", 0.3903, 0.0175, 0.7317]], "relaxed_in": "r²SCAN+rVV10", "before_relaxation": {"source": "a calculated one from the Alexandria database", "space_group": "P312", "cell": {"a": 8.201, "c": 8.46}, "sites": [["Cs", "1a", 0, 0, 0], ["Pb", "1d", "1/3", "2/3", 0.5], ["Dy", "1f", "2/3", "1/3", 0.5], ["I", "6l", 0.3835, 0.019, 0.7132]]}}, "values": {"formation_energy_eV_per_atom": -1.335, "energy_above_hull_meV_per_atom": 46, "band_gap_eV": 3.55, "gap_is_direct": true, "least_direct_gap_eV": 3.55, "density_g_per_cm3": 4.68, "volume_Å3_per_atom": 49.86, "magnetic_order_without_4f_moments": "none", "formation_energy_with_spin_orbit_eV_per_atom": -1.295, "band_gap_with_spin_orbit_eV": 2.7, "least_direct_gap_with_spin_orbit_eV": 2.7, "dimensions_of_bonding": 3, "is_polar": false, "nearest_neighbours_Å": {"Dy–I": 3.03, "Pb–I": 3.21, "Cs–I": 3.75}, "neighbours": {"Cs": "6 I at 3.75 Å [CsI₆ octahedron, angles 86 to 92°]", "Pb": "6 I at 3.21 Å [PbI₆ octahedron, angles 79 to 100°]", "Dy": "6 I at 3.03 Å [DyI₆ octahedron, angles 85 to 100°]", "I": "1 Dy at 3.03 Å, 1 Pb at 3.21 Å and 1 Cs at 3.75 Å"}, "lowest_mixture_of_other_formulas": [{"formula": "CsPbI3", "space_group": "Pnma", "share_of_atoms": 0.556, "formation_energy_eV_per_atom": -1.196, "structure_is_from": "the Materials Project"}, {"formula": "DyI3", "space_group": "R-3", "share_of_atoms": 0.444, "formation_energy_eV_per_atom": -1.613, "structure_is_by_analogy": true}], "energy_above_that_mixture_meV_per_atom": 46}, "notes_on_the_results": {"notes": ["Through its 6 I, Pb shares edges with 3 Dy. Through its 6 I, Dy shares edges with 3 Pb. That count leaves out Cs.", "The formation energy is relative to bcc Cs, fcc Pb, hcp Dy (with weak ferromagnetic 5d moments in r²SCAN+rVV10; another order or stacking of that metal may lie slightly lower) and solid I₂.", "Formation energies here have false steps from one lanthanide to the next. The energy above the hull mostly cancels these steps. These calculations overstate the lanthanides' contraction. In our r²SCAN tests against measured cells, insulators' volumes were typically 2% too large with Pr or Nd and 1 to 2% too small with Dy to Tm, against 0.5% too large with Y, La or Lu.", "No moments survive from a start with parallel spins.", "The band gap is direct, at a point near k = (0.33, 0.33, 0.31). Here k is in the reciprocal axes of the conventional cell.", "The earlier builds can't add it with PAW files that hold 4f electrons in the core. The two runs' gaps are 2.70 eV with the coupling and 3.54 eV without it, and the gap that is given adds that change to the ground state's own."], "on_the_method": {"known_error": "On compounds with a large volume per atom in our tests, it missed measured formation enthalpies by 0.06 eV per atom and volumes by 1.7% on average. Its competing phases and elements may have used any of our builds. Put on one zero, their energies agreed within 0.13 meV per atom in nine of ten, but about one magnetic run in fifty ended in another state."}}, "run_times": {"relaxation_and_ground_state": ["The learned potential PET-OMat, first guess at the structure, which DFT may not use (9 atoms): 10 s on 4 vCPUs (AMD EPYC).", "Our DFT code, r²SCAN+rVV10 single point (9 atoms, 3×3×3 k-mesh, spin-polarised): 35 s on 4 vCPUs (Intel Xeon).", "Our DFT code, r²SCAN+rVV10 relaxation, 2 runs (9 atoms, 3×3×3 k-mesh): 23 s (2 steps) and 65 s (8 steps) on 4 vCPUs (Intel Xeon).", "Our DFT code, r²SCAN+rVV10 relaxation (9 atoms, 96 k-points, 2 steps): 5 s on 16 vCPUs (AMD EPYC).", "Our DFT code, r²SCAN+rVV10 single point with band energies, 2 runs (9 atoms, 3×3×3 k-mesh): 8 s (bands at 39 k-points) and 37 s (bands at 75 k-points) on 16 vCPUs.", "Our DFT code, r²SCAN+rVV10 single point with band energies (9 atoms, 3×3×3 k-mesh, bands at 25 k-points): 49 s on 4 vCPUs (Intel Xeon).", "Our DFT code, r²SCAN+rVV10 single point with band energies (9 atoms, 3×3×3 k-mesh, bands at 13 k-points): 56 s on 4 vCPUs (Intel Xeon).", "Our DFT code, r²SCAN+rVV10+SOC single point with band energies (9 atoms, 3×3×3 k-mesh, bands at 13 k-points, with a search for the band edges over many further k-points): 9.2 min on 4 vCPUs (Intel Xeon).", "Together these used 66 vCPU-minutes."]}}